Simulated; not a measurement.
{"formula": "Cs2LiNiF6", "space_group": "C2/m", "property": "orbital make-up of the electronic states", "method": {"name": "r²SCAN+U (U = 2.4 eV on Ni), with Löwdin's projections of the states", "program": "our DFT code", "known_error": "In our tests on eleven compounds of Cr to Ni, VASP's U, which acts on other orbitals than our DFT code's, gave the d states 1 to 9 points more of the valence edge, in one made the lowest empty state another band's, and moved the d states' centre up by up to 0.4 eV and the anion's p down by up to 0.6 in the five where those were compared, while another choice of orbitals often changes a share by 10 to 60% of itself."}, "notes": ["Our DFT code projects the states on free atoms' orbitals, made orthogonal by Löwdin's method, and our own script averages over energy, so counts and shares are approximate.", "A shell's centre is the mean energy of the middle 80% of its filled states, over all its element's atoms, and its marks are the means around their 10% and 90% points. Its count includes its share of the bonds, so a formally empty shell has one too.", "What a shell has below the lowest energy that is counted, as in the 2s bands of N, O and F, is left out, so its count can be short.", "Energies are from the valence-band top, and states are counted down to −12 eV, or −17 for Cs 5p. A shell may have gaps between its marks, so its centre is a mean and needn't be a level. Weight in a distant band can pull a mark far out, and the centre too.", "The U lowers the filled states of the shell that it acts on and raises the empty ones, so these figures depend on its size.", "The shares of the highest filled and the lowest empty state are means over any states that are degenerate with them. Those within 0.3 eV can differ, since a flatter band nearby can outweigh that state.", "The rest of the states lies in shells that aren't named, such as most elements' outer s, or in no orbital, as between the atoms. Most metals' empty p shells aren't projected on, so their neighbours' counts and shares take in part of that weight.", "The empty d shell of Cs isn't projected on, so the other atoms' shares take in part of that weight.", "These states are calculated without spin–orbit coupling, which would split Cs 5p.", "The remaining notes are on the crystal's structure and ground state.", "In our tests on five chlorides and bromides, the gap in r²SCAN with a U was up to 1.5 eV too narrow. We have tested no fluoride, whose gap may be several eV too narrow.", "r²SCAN+U can choose the wrong magnetic order, or give one to a crystal that really has none.", "With a U, an order of the d orbitals can distort a crystal far more than it really does."], "caution": "The crystal's structure or ground state is in some doubt; see the notes after the results.", "values": {"filled_shells": {"Cs 5p": {"electrons_per_atom": 6.0, "centre_eV": -5.44, "lower_mark_eV": -5.9, "upper_mark_eV": -4.1}, "Ni 3d": {"electrons_per_atom": 7.9, "centre_eV": -3.29, "lower_mark_eV": -5.3, "upper_mark_eV": -1.0}, "F 2p": {"electrons_per_atom": 5.7, "centre_eV": -2.5, "lower_mark_eV": -4.8, "upper_mark_eV": -1.3}}, "shares_within_0.3_eV_of_the_valence_band_top_percent": {"F 2p": 65, "Ni 3d": 32, "the rest": 2}, "shares_within_0.3_eV_of_the_conduction_band_bottom_percent": {"Ni 3d": 54, "F 2p": 44, "the rest": 2}, "shares_of_the_highest_filled_state_percent": {"F 2p": 66, "Ni 3d": 32, "the rest": 1}, "shares_of_the_lowest_empty_state_percent": {"Ni 3d": 54, "F 2p": 43, "the rest": 3}, "other_spins_edge_below_the_valence_band_top_eV": 0.88, "other_spins_edge_above_the_conduction_band_bottom_eV": 1.39, "top_and_bottom_have_opposite_spins": false}, "structure": {"cell": {"a": 10.623, "b": 6.264, "c": 4.993, "beta": 90.73}, "sites": [["Cs", "4i", 0.3369, 0, 0.2357], ["Li", "2a", 0, 0, 0], ["Ni", "2c", 0, 0, 0.5], ["F", "4i", 0.1359, 0, 0.7155], ["F", "8j", 0.0711, 0.2081, 0.263]], "relaxed_in": "r²SCAN+U (U = 2.4 eV on Ni)", "starting_structure": "a calculated one, made by putting other elements into a structure from the Materials Project or the Crystallography Open Database and relaxing it with the learned potential PET-OMat"}, "ground_state": {"method": "r²SCAN+U", "program": "our DFT code", "energy_above_hull_meV_per_atom": 12, "magnetic_order": "ferromagnetic", "kind_of_order_is_decided_in_this_method": false}, "notes_on_the_results": {"notes": ["The highest energy at which Cs 5p holds most of the states is −5.22 eV, with no empty range between that and the next filled states.", "The remaining notes are on the crystal's structure and ground state.", "The crystal's relaxation began in space group P-3m1 with 10 atoms in the primitive cell, and didn't keep that symmetry.", "The magnetic order is undecided, since the lowest states are too close to rank with confidence.", "The electrons with a U may settle in several states, and this is the lowest that a search found in this cell."]}, "run_times": {"this_property": ["Our DFT code, r²SCAN+U single point with density of states (10 atoms, 5×5×5 k-mesh, 11×11×11 k-mesh for the density of states, spin-polarised): 88 s on 16 vCPUs (Intel Xeon)."]}}